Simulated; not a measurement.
{"formula": "Y4C7", "space_group": "P2_1/c", "property": "point defect", "of": {"defect": "P on C's site", "site": ["C", "4e", 0.2084, 0.1169, 0.95]}, "method": {"name": "HSE06 supercell at one k-point, with the atoms held where r²SCAN left them after a search in PBEsol, and corrected for its size", "program": "VASP 6.6.1, with our DFT code for the band gap and the permittivities, and pydefect 0.10.1 for the correction"}, "notes": ["Only the nearest neighbours are listed, so longer bonds may be left out.", "A shallow level's depth isn't the hybrid's own, since the model takes its mass and permittivity from the study in r²SCAN.", "The remaining notes are on the crystal's structure and ground state.", "In an intermetallic compound, boride, carbide or silicide of a transition metal, the gap in r²SCAN can be too wide as well as too narrow."], "caution": "Some of these results are doubtful; see the notes after them.", "structure": {"cell": {"a": 3.708, "b": 12.607, "c": 13.778, "beta": 98.74}, "sites": [["Y", "4e", 0.1247, 0.0392, 0.3817], ["Y", "4e", 0.1326, 0.1959, 0.7896], ["Y", "4e", 0.2642, 0.7373, 0.4924], ["Y", "4e", 0.3008, 0.015, 0.1077], ["C", "4e", 0.1674, 0.6405, 0.3243], ["C", "4e", 0.2084, 0.1169, 0.95], ["C", "4e", 0.2456, 0.1101, 0.5484], ["C", "4e", 0.3033, 0.6515, 0.243], ["C", "4e", 0.3749, 0.671, 0.1521], ["C", "4e", 0.4099, 0.5837, 0.7714], ["C", "4e", 0.4147, 0.1043, 0.6396]], "relaxed_in": "r²SCAN", "starting_structure": "a calculated one from the Materials Project"}, "values": {"host_band_gap_eV": 1.18, "stable_charges": [1, 0], "transition_levels": [{"charges": "+1/0", "above_valence_band_eV": 1.17, "below_conduction_band_eV": 0.01, "kind": "shallow donor"}]}, "ground_state": {"method": "r²SCAN", "program": "our DFT code", "energy_above_hull_meV_per_atom": 0, "magnetic_order": "none"}, "notes_on_the_results": {"notes": ["Charges from +1 to −1 were calculated, in a supercell of 132 atoms whose images lie 11.1 Å apart. There, at one mean-value k-point, away from Γ, VASP relaxed twelve defect structures with PBEsol, and then, with r²SCAN, the best at each charge that the defect held. A relaxation stops, often at its first step in the second functional, once it is predicted to gain under 4 meV more in the first or 8 meV in the second, and that gain is counted. One that runs out of steps may have up to 50 meV left. The size correction (after Kumagai and Oba) uses a static permittivity of 27 to 36 by axis. Of three sites it is on the one that is lowest at a charge of +1, by 2.92 and 3.90 eV in PBEsol. Its other charges were started only there, and on another site its levels may differ. Of the seven sites that C has, only three were calculated.", "VASP then ran HSE06 on two of the defect's structures and on the perfect cell, with the atoms held. Those are the states that were stable in r²SCAN or might become so, and the hybrid hasn't tested any other charge. The valence-band top is the perfect cell's highest level, moved by r²SCAN's step from its k-point to the true top, and the gap of 1.2 eV is HSE06's by our DFT code.", "As the Fermi level rises through the gap, the defect's charge goes from +1 to 0. (+1/0) is shallow: no deeper state of its electron was found, and a hydrogen-like model with a calculated band mass of 0.8 free-electron masses binds it by roughly 0.01 eV. No negative state was found to be stable in the gap.", "Counting from the valence-band top, the study from r²SCAN's energies, in the same gap, has (+1/0) shallow, about 0.01 eV from the conduction-band bottom by a hydrogen-like model.", "At a charge of +1, it has 6 Y at 2.66 to 2.79 Å, where C had 6 Y at 2.40 to 2.67 Å.", "In HSE06 some of the charge is in a band at a charge of 0, so that state is left out.", "At a charge of −1 the extra electrons spread widely from each of the search's usual starting structures that settled in PBEsol, whose conduction band lies too low. So four distorted starting structures were relaxed again at a k-point where that band lies 0.16 eV higher. None gave a settled structure with those electrons localised in the gap. A DX centre isn't ruled out.", "These further numbers aren't settled. A state at a charge of 0 isn't counted, since some of the charge is in a band. If it is counted, then by HSE06's own states, at +1 and 0, (+1/0) lies 0.08 eV inside the conduction band. The energy of so spread an electron depends on the cell. At its one k-point, the perfect crystal's lowest empty level lies 0.19 eV above the conduction-band bottom, and the electron gains up to 0.07 eV by exchange with itself."], "on_the_method": {"known_error": "Twenty donors' levels were 0.13 eV from measured ones on average, but the eight deeper than 0.1 eV were 0.3 off and the worst 1.2."}}, "run_times": {"this_property": ["Our DFT code, r²SCAN single point (44 atoms, 16 k-points): 45 s on 4 vCPUs (Intel Xeon Platinum 8259CL).", "Our DFT code, HSE06 single point with band energies (44 atoms, 28 k-points, bands at 6 k-points): 8.2 min on 32 vCPUs (AMD EPYC).", "Our DFT code, r²SCAN single point with band energies (44 atoms, 32 k-points, bands at 4 k-points): 17 s on 16 vCPUs (AMD EPYC).", "Our DFT code, r²SCAN DFPT Γ-point phonons, permittivity and Born charges with their ground state (44 atoms, 40 k-points, further k-points of its own for the field's response): 7.5 min on 16 vCPUs (AMD EPYC).", "pydefect, finite-size charge corrections, 13 runs: 2 to 4 s each on 4 vCPUs (AMD EPYC), summing to 42 s.", "Its runs, timed or not, include those on the perfect crystal, and the semilocal search for the defect's structures."]}}